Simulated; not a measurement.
{"formula": "Ag5CoF8", "space_group": "I-4", "property": "phonon spectrum", "method": {"name": "harmonic phonons by finite displacements in r²SCAN+U", "program": "Our DFT code for the forces and phonopy 4.13 for the interpolation, with our own scripts for the force constants and sums", "known_error": "In our tests of r²SCAN, 11 of 136 crystals with a measured structure had an imaginary mode, and in 7 crystals whose lowest mode was at 20i to 73i cm⁻¹, VASP's lay within 9 cm⁻¹ of it."}, "notes": ["The force constants are from frozen waves at 4 distinct wavevectors, on a superlattice that is at least 12 Å across.", "The LO–TO splitting is from Born charges and ε∞ found by perturbation theory in our DFT code with PBEsol+U, on the crystal as relaxed in PBEsol+U, with a U of 5 eV on Ag and 3.32 eV on Co, so the longitudinal modes and the highest frequency are less sure than the rest.", "The optical frequencies at Γ are without the shift of the longitudinal modes.", "The zone's boundary is listed only where a wave doubles the cell.", "The dispersion's lines are in the reciprocal axes of the conventional cell, and run from Γ up to the wave that doubles the primitive cell. A point with * is interpolated, which is least sure for the lowest branches, and can make a real mode imaginary. At ζ = 0 the longitudinal modes have their shift for that direction.", "A negative frequency is an imaginary one.", "Wavevectors q are in the reciprocal axes of the conventional cell.", "The remaining notes are on the crystal's structure and ground state.", "r²SCAN+U can choose the wrong magnetic order, or give one to a crystal that really has none."], "caution": "Some of these results are doubtful; see the notes after them.", "values": {"has_imaginary_modes": true, "most_imaginary_frequency_cm-1": -199, "most_imaginary_at": "Γ", "highest_frequency_cm-1": 427, "optical_frequencies_at_gamma_cm-1": [-199, -199, -90, 51, 54, 54, 60, 64, 73, 73, 79, 91, 91, 125, 125, 129, 131, 140, 140, 169, 182, 182, 189, 191, 213, 226, 226, 246, 266, 266, 276, 301, 333, 335, 335, 357, 375, 375, 391], "highest_longitudinal_frequency_at_gamma_cm-1": 406, "frequencies_at_zone_boundary_cm-1": {"q = (1/2, 0, 1/2)": [-191, -165, -78, 40, 42, 45, 48, 56, 61, 65, 68, 73, 78, 82, 87, 94, 103, 114, 126, 134, 137, 145, 168, 182, 189, 193, 206, 219, 234, 236, 245, 257, 274, 283, 289, 302, 332, 348, 357, 376, 388, 419], "q = (1/2, 1/2, 0)": [-190, -155, -98, 13, 42, 42, 44, 61, 65, 73, 76, 78, 80, 83, 83, 93, 98, 107, 133, 141, 144, 151, 169, 173, 186, 191, 198, 218, 230, 242, 246, 252, 264, 281, 284, 293, 318, 352, 365, 373, 409, 427], "q = (0, 0, 1)": [-183, -183, -79, 30, 30, 52, 56, 61, 61, 66, 74, 74, 80, 84, 92, 97, 101, 101, 133, 141, 141, 141, 174, 182, 206, 206, 209, 228, 230, 230, 242, 254, 254, 261, 327, 327, 329, 335, 356, 381, 381, 396]}, "dispersion_cm-1": {"(ζ, 0, 0)": {"ζ = 0": [-199, -182, -90, 0, 0, 0, 51, 54, 57, 60, 64, 73, 75, 79, 91, 91, 125, 125, 129, 131, 140, 142, 169, 182, 188, 189, 191, 213, 226, 233, 245, 266, 276, 293, 301, 333, 335, 351, 357, 375, 391, 406], "ζ = 1/2*": [-194, -164, -91, 22, 39, 44, 49, 54, 61, 65, 68, 71, 75, 78, 86, 96, 109, 114, 128, 140, 144, 149, 164, 181, 187, 195, 201, 219, 235, 238, 241, 258, 275, 280, 290, 304, 332, 349, 359, 379, 386, 423], "ζ = 1": [-183, -183, -79, 30, 30, 52, 56, 61, 61, 66, 74, 74, 80, 84, 92, 97, 101, 101, 133, 141, 141, 141, 174, 182, 206, 206, 209, 228, 230, 230, 242, 254, 254, 261, 327, 327, 329, 335, 356, 381, 381, 396]}, "(ζ, ζ, 0)": {"ζ = 0": [-199, -182, -90, 0, 0, 0, 51, 54, 57, 60, 64, 73, 75, 79, 91, 91, 125, 125, 129, 131, 140, 142, 169, 182, 188, 189, 191, 213, 226, 233, 245, 266, 276, 293, 301, 333, 335, 351, 357, 375, 391, 406], "ζ = 1/4*": [-195, -169, -94, 8, 29, 46, 50, 58, 61, 65, 69, 73, 74, 77, 86, 92, 111, 117, 133, 138, 140, 148, 166, 179, 188, 190, 205, 207, 227, 242, 244, 260, 271, 286, 295, 305, 336, 346, 357, 382, 397, 419], "ζ = 1/2": [-190, -155, -98, 13, 42, 42, 44, 61, 65, 73, 76, 78, 80, 83, 83, 93, 98, 107, 133, 141, 144, 151, 169, 173, 186, 191, 198, 218, 230, 242, 246, 252, 264, 281, 284, 293, 318, 352, 365, 373, 409, 427]}, "(0, 0, ζ)": {"ζ = 0": [-199, -199, -53, 0, 0, 0, 54, 54, 59, 60, 64, 73, 73, 88, 91, 114, 125, 125, 131, 140, 140, 165, 169, 182, 182, 189, 212, 213, 226, 226, 246, 266, 266, 277, 317, 335, 335, 336, 357, 375, 375, 391], "ζ = 1/2*": [-188, -188, -69, 21, 21, 52, 59, 62, 62, 70, 72, 72, 76, 88, 93, 106, 107, 107, 122, 137, 137, 151, 173, 186, 197, 197, 201, 225, 228, 228, 247, 262, 262, 273, 322, 330, 330, 335, 356, 378, 378, 393], "ζ = 1": [-183, -183, -79, 30, 30, 52, 56, 61, 61, 66, 74, 74, 80, 84, 92, 97, 101, 101, 133, 141, 141, 141, 174, 182, 206, 206, 209, 228, 230, 230, 242, 254, 254, 261, 327, 327, 329, 335, 356, 381, 381, 396]}}, "density_of_states": {"bin_width_cm-1": 25, "percent_of_modes": [1, 7, 13, 10, 5, 9, 3, 8, 4, 7, 5, 5, 3, 4, 3, 4, 3, 0], "percent_imaginary": 7.1}, "mean_frequency_cm-1": null, "zero_point_energy_meV_per_atom": null, "vibrational_entropy_J_per_K_mol_atoms": null, "isochoric_heat_capacity_J_per_K_mol_atoms": null}, "structure": {"cell": {"a": 6.798, "c": 7.908}, "sites": [["Ag", "2a", 0, 0, 0], ["Ag", "8g", 0.0795, 0.2555, 0.6388], ["Co", "2c", 0, 0.5, 0.25], ["F", "8g", 0.0562, 0.2203, 0.3138], ["F", "8g", 0.0568, 0.3055, 0.9787]], "relaxed_in": "r²SCAN+U (U = 2.3 eV on Co)", "starting_structure": "a calculated one from the Alexandria database"}, "ground_state": {"method": "r²SCAN+U", "program": "our DFT code", "energy_above_hull_meV_per_atom": 40, "magnetic_order": "ferromagnetic"}, "notes_on_the_results": {"notes": ["There are imaginary modes at 4 of the 4 wavevectors that were calculated. The lowest calculated mode is 199i cm⁻¹ at Γ. It has 64% of its kinetic energy on F and 33% on Co. F moves furthest. So the crystal would distort at 0 K, unless zero-point motion prevents it. Heat can make such a structure stable, which harmonic phonons can't show.", "The sums over the modes don't count as values, since they need every mode to be real. With every imaginary mode, which is 7.1% of all, taken as a real one of the same size, the sums over the zone give a mean frequency of 179 cm⁻¹, a zero-point energy of 33.4 meV per atom, and at 298 K an entropy of 35.0 and a heat capacity of 23.0 J/(K·mol of atoms). The lowest gap in the spectrum runs from 365 to 371 cm⁻¹.", "The forces are those of its calculated ferromagnetic order at 0 K.", "The remaining notes are on the crystal's structure and ground state.", "The crystal's relaxation moved far from the starting structure.", "The crystal has moments on Ag, which has no U, and in our tests on such compounds the gap in r²SCAN+U was typically a third of HSE06's."]}, "run_times": {"this_property": ["Our DFT code, r²SCAN+U single point, 97 runs (spin-polarised): from 22 s (14 atoms, 360 k-points) to 16 min (28 atoms, 180 k-points) on 16 vCPUs, summing to 10 h.", "Our DFT code, PBEsol+U single point, 5 runs (14 atoms, spin-polarised): from 8 s (3×3×3 k-mesh, light settings) to 41 s (6×6×6 k-mesh) on 4 vCPUs (Intel Xeon), summing to 95 s.", "Our DFT code, PBEsol+U search for the lowest filling of the orbitals, 2 runs (14 atoms, 16 k-points, spin-polarised, light settings): 10 to 39 s each on 4 vCPUs (Intel Xeon).", "Our DFT code, PBEsol+U relaxation (14 atoms, 108 k-points, spin-polarised, 7 steps): 11 s on 16 vCPUs (Intel Xeon).", "Our DFT code, PBEsol+U single point with band energies, 2 runs (14 atoms, 6×6×6 k-mesh, spin-polarised): 13 s (bands at 35 k-points) and 30 s (bands at 130 k-points) on 16 vCPUs (Intel Xeon).", "Our DFT code, PBEsol+U DFPT permittivity and Born charges with their ground state (14 atoms, 6×6×6 k-mesh, 6×6×6 k-mesh for the field's response in a reduced basis, spin-polarised): 10 min on 16 vCPUs (Intel Xeon).", "phonopy, phonon spectrum and thermal properties from given force constants (14 atoms): 8 s on 4 vCPUs (AMD EPYC).", "phonopy, phonon density of states from given force constants (14 atoms): 4 s on 4 vCPUs (AMD EPYC).", "phonopy, phonon dispersion from given force constants (14 atoms): 2 s on 4 vCPUs (AMD EPYC).", "Together these used 169 vCPU-hours."]}}